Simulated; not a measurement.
{"formula": "Rb2AgMoBr6", "space_group": "R-3m", "property": "magnetic ground state among collinear orders", "method": {"name": "r²SCAN+U+rVV10 (U = 2.7 eV on Mo)", "program": "dft", "known_error": "On oxides and halides with a U in our tests, it told rightly whether a magnet has a net moment or is an antiferromagnet in 158 of 184, missed measured ordered moments by 0.3 μB on average, and gave an order to 10 of 11 that really have none. Its competing phases and elements may have used any of our builds. Put on one zero, their energies agreed within 0.13 meV per atom in nine of ten, but about one magnetic run in fifty ended in another state."}, "notes": ["The moments are spins alone, and a site's is that within a sphere whose radius is about 0.4 of its atom's shortest bond. That holds only a third to three quarters of a 4d or 5d ion's spin.", "A label such as Mo1 counts that element's sites, in the structure's order."], "caution": "Some of these results are doubtful; see the notes after them.", "structure": {"cell": {"a": 7.522, "c": 38.529}, "sites": [["Rb", "6c", 0, 0, 0.1239], ["Rb", "6c", 0, 0, 0.2961], ["Ag", "6c", 0, 0, 0.4161], ["Mo", "3a", 0, 0, 0], ["Mo", "3b", 0, 0, 0.5], ["Br", "18h", 0.1625, 0.8375, 0.0397], ["Br", "18h", 0.168, 0.832, 0.4617]], "relaxed_in": "r²SCAN+U+rVV10 (U = 2.7 eV on Mo)", "starting_structure": "a calculated one from the Alexandria database"}, "values": {"magnetic_order": "antiferromagnetic", "kind_of_order_is_decided_in_this_method": true, "net_moment_μB_per_formula_unit": 0.0, "site_moments_μB": {"Mo1": [2.33, -2.33], "Mo2": [2.33, -2.33]}, "list_of_orders": [{"order": "the ground state's order (spins opposed in 2/3 of the Mo1–Mo1 pairs at 7.52 Å and 1/3 of the Mo1–Mo2 pairs at 7.75 Å)", "energy_meV_per_magnetic_atom": -2.2}, {"order": "spins opposed in 2/3 of the Mo1–Mo1 pairs at 7.52 Å and half of the Mo1–Mo2 pairs at 7.75 Å", "energy_meV_per_magnetic_atom": -2.0}, {"order": "spins opposed in 2/3 of the Mo1–Mo1 pairs at 7.52 Å and 2/3 of the Mo1–Mo2 pairs at 7.75 Å", "energy_meV_per_magnetic_atom": -1.8}, {"order": "parallel spins", "energy_meV_per_magnetic_atom": 0}]}, "ground_state": {"method": "r²SCAN+U+rVV10", "program": "dft", "energy_above_hull_meV_per_atom": 10}, "notes_on_the_results": {"notes": ["By their coarse meshes of k-points, the list's energies can be several meV off.", "Spins are opposed in 2/3 of the Mo1–Mo1 pairs at 7.52 Å and in 2/3 of the Mo2–Mo2 pairs at 7.52 Å. The spins form alternating (012) layers, 6.2 Å apart. With its spins parallel, the net moment is 3.00 μB per formula unit, which counts the spin outside the spheres too.", "This is the lowest state found from seven collinear starts. The list's distances and energies, per Mo, are from rougher runs with fewer k-points, on the structure relaxed from parallel spins. With the full k-points, and relaxed only where that promised a gain, this state lies 2.2 meV per Mo below parallel spins. Relaxing this order promised next to no gain, so its structure is the one to which the parallel start relaxed. The list leaves out further states, from +0.6 up.", "The gap in r²SCAN+U+rVV10 may be too narrow, but a U on Mo or W can also open a gap in a crystal that is really a metal."]}}